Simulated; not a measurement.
{"formula": "Ba2AgPuO6", "space_group": "C2/m", "property": "relaxed structure and formation energy", "method": {"name": "r²SCAN", "program": "dft", "known_error": "On compounds of Pa to Cm in our tests, with or without rVV10, it missed over 50 measured formation enthalpies by 0.07 to 0.08 eV per atom and 147 volumes by 2.2% on average."}, "notes": ["A learned potential took the relaxation's first steps, and DFT finished it. No distortion of lower symmetry was looked for, except any that an order of spins or orbitals brings, so the crystal may be unstable against one.", "The values with spin–orbit coupling rest on a further run, with no atom moved and the spins started along c. All the others leave it out. With Pa to Cm we haven't tested the coupling's effect on the formation energy against measurement, and it can differ much between functionals and between programs.", "The hull is built from a list of measured and predicted phases of these elements, in the same method. Most of those were relaxed by a learned potential and then loosely by DFT, which in a few left the potential's cell as it was.", "In our tests the cohesive energies of 22 transition metals missed by 0.4 eV per atom on average, and a compound carries its elements' errors in proportion.", "In our tests the cohesive energies of Th to Cm missed by up to 1 eV per atom.", "The density takes Pu's mass number as 244.", "A label such as O1 counts that element's sites, in the structure's order.", "Our list of phases has no other structure of this formula, so none was compared.", "A partly filled 5f shell has several states in r²SCAN, and a calculation can end in one that is up to 0.1 eV per atom above the lowest, with another gap and another ranking of the magnetic orders.", "The moments on plutonium are the spins alone, without the orbital moment, which opposes the spin and is usually as large or larger. The real moments on plutonium, and their order, may be quite different, or they may vanish.", "Plutonium has no stable isotope, so this crystal is radioactive.", "Its gap is called direct or indirect in the zone of the magnetic cell, which is twice as large as the crystal's primitive cell and folds its bands. r²SCAN puts the filled 5f levels of plutonium too high and the empty ones too low, so the real gap may be much wider than r²SCAN's, as it was by 1.5 to 2 eV in our tests of three dioxides.", "With spin–orbit coupling a gap in r²SCAN is usually too narrow, so it needn't be nearer the real one than the gap without.", "r²SCAN can choose the wrong magnetic order, or give one to a crystal that really has none."], "values": {"formation_energy_eV_per_atom": -2.503, "energy_above_hull_meV_per_atom": 0, "cohesive_energy_eV_per_atom": 5.23, "band_gap_eV": 1.26, "gap_is_direct": false, "least_direct_gap_eV": 1.33, "density_g_per_cm3": 7.5, "volume_Å3_per_atom": 16.0, "magnetic_order": "antiferromagnetic", "kind_of_order_is_decided_in_this_method": true, "net_moment_μB_per_formula_unit": 0.0, "formation_energy_with_spin_orbit_eV_per_atom": -2.566, "band_gap_with_spin_orbit_eV": 0.9, "dimensions_of_bonding": 3, "is_polar": false, "nearest_neighbours_Å": {"Pu–O": 2.01, "Ag–O": 2.37, "Ba–O": 2.68}, "neighbours": {"Ag": "6 O (4 at 2.37 and 2 at 2.38 Å) [AgO₆ octahedron, angles 85 to 95°]", "Ba": "11 O at 2.68 to 3.35 Å [1 more O at 3.53 Å]", "Pu": "6 O at 2.01 Å [PuO₆ octahedron]", "O1": "1 Pu at 2.01 Å, 1 Ag at 2.38 Å and 3 Ba (1 at 2.68 and 2 at 3.06 Å)", "O2": "1 Pu at 2.01 Å, 1 Ag at 2.37 Å and 4 Ba (2 at 2.78 to 2.81 and 2 at 3.29 to 3.35 Å)"}, "shortest_distances_of_other_pairs_Å": {"Ag–Ba": 3.69, "Ba–Pu": 3.7}, "lowest_mixture_of_other_formulas": [{"formula": "Ba2PuO5", "space_group": "C2/c", "share_of_atoms": 0.571, "formation_energy_eV_per_atom": -3.04, "structure_is_from": "Alexandria"}, {"formula": "BaAg2O4", "space_group": "I4_1/a", "share_of_atoms": 0.2, "formation_energy_eV_per_atom": -1.074, "structure_is_by_analogy": true}, {"formula": "BaPuO4", "space_group": "Pbcm", "share_of_atoms": 0.171, "formation_energy_eV_per_atom": -3.025, "structure_is_by_analogy": true}, {"formula": "Ag3O", "space_group": "P-31m", "share_of_atoms": 0.057, "formation_energy_eV_per_atom": -0.128, "structure_is_from": "the Materials Project"}], "energy_above_that_mixture_meV_per_atom": -25}, "structure": {"cell": {"a": 10.542, "b": 6.021, "c": 6.195, "beta": 125.52}, "sites": [["Ag", "2a", 0, 0, 0], ["Ba", "4i", 0.2516, 0, 0.7466], ["Pu", "2d", 0, 0.5, 0.5], ["O", "4i", 0.2729, 0, 0.1992], ["O", "8j", 0.0407, 0.2663, 0.3153]], "relaxed_in": "r²SCAN", "before_relaxation": {"source": "a calculated one from the Alexandria database", "space_group": "C2/m", "cell": {"a": 10.738, "b": 6.075, "c": 6.246, "beta": 125.03}, "sites": [["Ag", "2a", 0, 0, 0], ["Ba", "4i", 0.2516, 0, 0.7432], ["Pu", "2d", 0, 0.5, 0.5], ["O", "4i", 0.2784, 0, 0.1994], ["O", "8j", 0.0446, 0.2666, 0.3194]]}}, "notes_on_the_results": {"notes": ["Through its 6 O, Ag shares faces with 6 Ba, edges with 2 Ba, and corners with 6 Pu. Through its 11 O, Ba shares faces with 3 Ag, 4 Ba and 3 Pu, edges with 1 Ag, 2 Ba and 1 Pu, and corners with 10 Ba. Through its 6 O, Pu shares faces with 6 Ba, edges with 2 Ba, and corners with 6 Ag.", "The formation energy is relative to fcc Ag, bcc Ba, distorted δ-Pu (not its usual form, antiferromagnetic in r²SCAN, unlike the real metal) and O₂ molecules.", "The relaxed crystal is itself among the listed phases, one from Alexandria."]}, "run_times": {"relaxation_and_ground_state": ["The learned potential PET-OMat, first guess at the structure, which DFT may not use (10 atoms): 10 s on 4 vCPUs (AMD EPYC).", "r²SCAN single point, 8 runs: from 11 s (10 atoms, 48 k-points, light settings) to 2.1 min (20 atoms, 24 k-points, spin-polarised, light settings) on 4 vCPUs (Intel Xeon), summing to 7.8 min.", "r²SCAN single point, 10 runs (spin-polarised): from 21 s to 52 s (both of those: 20 atoms, 24 k-points, light settings) on 16 vCPUs, summing to 5.4 min.", "r²SCAN relaxation (10 atoms, 60 k-points, spin-polarised, 7 steps): 36 s on 16 vCPUs (Intel Xeon).", "r²SCAN single point with band energies, 3 runs (20 atoms, spin-polarised): from 30 s (24 k-points, bands at 12 k-points) to 90 s (108 k-points, bands at 130 k-points) on 16 vCPUs (Intel Xeon), summing to 3.2 min.", "r²SCAN+SOC single point with band energies, 2 runs (20 atoms, 24 k-points): 2.5 min (bands at 12 k-points) and 15 min (with a search for the band edges over many further k-points) on 16 vCPUs (Intel Xeon).", "Together these used 7.6 vCPU-hours."]}}